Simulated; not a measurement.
{"subject": "Diffusion of Si in place of Ti, with one Ti vacancy, along the Σ7 (321)[-111] symmetric tilt boundary of TiN (rock salt)", "series": ["Vacancies, alone or with a guest, diffusing along the Σ7 (321)[-111] symmetric tilt boundary of TiN (rock salt), in which the moving element changes", "Diffusion of Si in place of Ti, with one Ti vacancy, along grain boundaries of TiN (rock salt), in which the boundary changes"], "method": "Plane-wave PAW r²SCAN, at a cutoff of 510 eV, with no spin–orbit coupling, zero-point energy, tunnelling or entropy. The periodic cell has 264 sites and one defect, 9.5 Å from its images. Its size is fixed, as are the atoms at its second boundary, 12.9 Å away. The perfect crystal's cell has 128 sites, and meshes that are about as dense. A learned potential proposed the defect's forms and the hops between them, some of several atoms at once, within about 4.5 Å of the boundary. An optimiser of ours then relaxed on r²SCAN's forces the forms that might be lowest, and the forms and saddles of the lowest routes, aiming at 0.03 eV/Å, on 4 k-points and with a Gaussian smearing of 0.25 eV. Those runs had no spin. It passed by those of the host's hops that the potential, corrected by the case's DFT results, put about 0.3 eV or more under their route's top. For some lesser hop it found only a path that stays under the route's top, and no saddle. Hops in which atoms pass from site to site in a ring round the cell were left out. Each relaxed hop was traced from end to end, in steps that move no atom by more than about 1 Å, so a short one may have no points but its ends and its top. No frequencies were calculated. Each energy is a single point on 22 k-points, with a search for lower electronic states, extrapolated from a smearing of 0.15 eV. There the program solves a few k-points and interpolates to the rest, and the search's trials take a coarser mesh. The other methods are such single points on r²SCAN's deciding structures, on 22 k-points, scaled to their own volume of TiN: PBEsol (480 eV, lengths × 0.9931) and RPBE (480 eV, lengths × 1.01). Lengths, charges and moments are r²SCAN's. A route is a chain of hops that carries Si on without end, at least partly along the named direction, and its migration barrier is its highest point over that defect's lowest form. A guest and its vacancy or extra atom travel together, within about half the cell's width, so routes on which they part are left out. Of the host's atoms only Ti was sent from site to site, so forms and routes with antisites weren't sought, though any that turned up count. They could raise or lower the barrier. Each migration barrier counts from the lowest state in its own cell, so where the boundary binds the mover it can have a higher one than the crystal and still carry more.", "known_errors": "In random cases without a gap, a second search, twice as hard and on another potential, changed the easiest direction's value by 0.03 eV on average (2% of the mean value), and by over 0.1 eV in 4 of 32, and the other direction's by 0.02 eV on average (1% of the mean value), and by over 0.1 eV in 3 of 32. In tests, mostly of metals' grain boundaries, a new search in a cell of about twice the area changed the easiest direction's value by 0.15 eV on average (8% of the mean value), and by over 0.1 eV in 7 of 12, and the other direction's by 0.13 eV on average (6% of the mean value), and by over 0.1 eV in 3 of 11. One ordered boundary or interface at 0 K isn't a real one, which is more disordered and has many routes.", "lab_check": "Too few measurements could be compared to pass or fail our migration barriers in conducting compounds. The mean error of r²SCAN was 1.56 eV for 3 loosely measured activation energies of guests in films of TiN (205% of their size, with all of ours too high). Such measurements disagree widely, and a film may have open gaps between its grains.", "clean_boundary": {"method": "r²SCAN", "crystal": "rock salt", "sigma": 7, "disorientation_deg": 38.21, "energy_J_m2": 2.45, "excess_volume_A": 0.44, "work_of_separation_J_m2": 2.92, "roomiest_hole_radius_A": 1.97, "roomiest_hole_radius_in_the_bulk_A": 1.83, "repeat_in_coincidence_cells": 1, "found_by": "A search of 1,508 trials on interatomic potentials, ranked by the learned PET-MAD, varied the grains' slide, the boundary's number of atoms and its repeat, at the crystal's composition. r²SCAN relaxed the lowest candidates, and this is the lowest of those that ended soundly, or the simplest that ties with it. Another form lies within 3% of its energy."}, "in_the_perfect_crystal": [{"defect": "Si in place of Ti, with one Ti vacancy", "searched": {"PET-MAD": {"starts": 20, "forms": 7, "paths": 37}, "r²SCAN": {"forms": 3, "paths": 2}}, "forms": [{"form": "A", "Si": {"neighbours_A": {"N": [1.85, 1.93, 1.97, 1.98, 1.98, 1.98]}, "next_atom_beyond_those_A": 3.0, "Voronoi_volume_A3": 7.4, "from_the_nearest_Ti_site_A": 0.01, "Bader_charge_e": 3.08}, "emptiest_Ti_site_before_it_was_emptied": {"neighbours_A": {"N": [2.12, 2.12, 2.12, 2.12, 2.12, 2.12]}, "next_atom_beyond_those_A": 2.99, "Voronoi_volume_A3": 9.5}, "nearest_atom_to_that_site_now_A": 2.16, "Si_to_that_A": 4.23, "over_the_lowest_form_eV": {"r²SCAN": 0.0}}, {"form": "B", "Si": {"neighbours_A": {"N": [1.86, 1.86, 1.95, 1.95, 2.11, 2.14]}, "next_atom_beyond_those_A": 2.9, "Voronoi_volume_A3": 7.7, "from_the_nearest_Ti_site_A": 0.18, "Bader_charge_e": 3.04}, "emptiest_Ti_site_before_it_was_emptied": {"neighbours_A": {"N": [2.12, 2.12, 2.12, 2.12, 2.12, 2.12]}, "next_atom_beyond_those_A": 2.99, "Voronoi_volume_A3": 9.5}, "nearest_atom_to_that_site_now_A": 2.17, "Si_to_that_A": 2.82, "over_the_lowest_form_eV": {"r²SCAN": 0.41}}], "main_hops": [{"hop": 1, "between_forms": ["B", "B"], "atoms_that_move_A": [["Ti", 2.9]], "Ti_at_the_top": {"neighbours_A": {"N": [1.83, 1.94, 2.07, 2.07]}, "next_atom_beyond_those_A": 2.4, "Voronoi_volume_A3": 10.8, "Bader_charge_e": 1.82}, "top_over_its_two_ends_eV": {"r²SCAN": [3.29, 3.29]}, "top_over_the_lowest_form_eV": {"r²SCAN": 3.7}}], "lowest_route_in_any_direction": {"hops_in_a_repeat": 5, "repeat_A": 3.0, "highest_hop": 1, "migration_barrier_eV": {"r²SCAN": 3.7, "PBEsol": 3.97, "RPBE": 3.32}}}], "at_the_boundary": [{"defect": "Si in place of Ti, with one Ti vacancy", "searched": {"PET-MAD": {"starts": 292, "forms": 376, "paths": 895}, "r²SCAN": {"forms": 43, "paths": 22, "further_tops_looked_at": 16}}, "forms": [{"form": "A", "Si": {"height_A": 1.43, "neighbours_A": {"N": [1.71, 1.75, 1.75, 1.83]}, "next_atom_beyond_those_A": 2.71, "Voronoi_volume_A3": 8.5, "from_the_nearest_Ti_site_A": 0.54, "Bader_charge_e": 3.13}, "emptiest_Ti_site_before_it_was_emptied": {"height_A": 1.23, "neighbours_A": {"N": [2.0, 2.01, 2.02, 2.06]}, "next_atom_beyond_those_A": 2.52, "Voronoi_volume_A3": 10.8}, "nearest_atom_to_that_site_now_A": 2.01, "Si_to_that_A": 2.32, "over_the_lowest_form_eV": {"r²SCAN": 0.0}}, {"form": "B", "Si": {"height_A": 1.44, "neighbours_A": {"N": [1.71, 1.75, 1.75, 1.83]}, "next_atom_beyond_those_A": 2.71, "Voronoi_volume_A3": 8.5, "from_the_nearest_Ti_site_A": 0.55, "Bader_charge_e": 3.13}, "emptiest_Ti_site_before_it_was_emptied": {"height_A": 1.23, "neighbours_A": {"N": [2.0, 2.01, 2.02, 2.06]}, "next_atom_beyond_those_A": 2.52, "Voronoi_volume_A3": 10.8}, "nearest_atom_to_that_site_now_A": 2.0, "Si_to_that_A": 2.32, "over_the_lowest_form_eV": {"r²SCAN": 0.07}}, {"form": "C", "Si": {"height_A": 1.33, "neighbours_A": {"N": [1.77, 1.85, 1.89, 1.95]}, "next_atom_beyond_those_A": 2.49, "Voronoi_volume_A3": 9.5, "from_the_nearest_Ti_site_A": 0.39, "Bader_charge_e": 2.27}, "emptiest_Ti_site_before_it_was_emptied": {"height_A": 0.08, "neighbours_A": {"N": [2.13, 2.2, 2.22, 2.24, 2.28]}, "next_atom_beyond_those_A": 2.63, "Voronoi_volume_A3": 11.7}, "nearest_atom_to_that_site_now_A": 2.32, "Si_to_that_A": 2.92, "over_the_lowest_form_eV": {"r²SCAN": 0.76}}, {"form": "D", "Si": {"height_A": 0.13, "neighbours_A": {"N": [1.74, 1.83, 1.89]}, "next_atom_beyond_those_A": 2.71, "Voronoi_volume_A3": 11.2, "from_the_nearest_Ti_site_A": 0.54, "Bader_charge_e": 2.19}, "emptiest_Ti_site_before_it_was_emptied": {"height_A": 1.29, "neighbours_A": {"N": [2.0, 2.01, 2.13, 2.14, 2.17]}, "next_atom_beyond_those_A": 2.52, "Voronoi_volume_A3": 10.3}, "nearest_atom_to_that_site_now_A": 1.99, "Si_to_that_A": 2.74, "over_the_lowest_form_eV": {"r²SCAN": 0.98}}, {"form": "E", "Si": {"height_A": 1.82, "neighbours_A": {"N": [1.74, 1.75, 1.79, 1.8]}, "next_atom_beyond_those_A": 2.67, "Voronoi_volume_A3": 9.2, "from_the_nearest_Ti_site_A": 1.65, "Bader_charge_e": 3.13}, "emptiest_Ti_site_before_it_was_emptied": {"height_A": 1.29, "neighbours_A": {"N": [2.0, 2.01, 2.13, 2.14, 2.17]}, "next_atom_beyond_those_A": 2.52, "Voronoi_volume_A3": 10.3}, "nearest_atom_to_that_site_now_A": 1.9, "Si_to_that_A": 1.9, "host_atoms_well_off_their_sites": 1, "over_the_lowest_form_eV": {"r²SCAN": 1.03}}, {"form": "F", "Si": {"height_A": 1.83, "neighbours_A": {"N": [1.68, 1.75, 1.78, 1.85]}, "next_atom_beyond_those_A": 2.39, "Voronoi_volume_A3": 9.0, "from_the_nearest_Ti_site_A": 1.6, "Bader_charge_e": 3.1}, "emptiest_Ti_site_before_it_was_emptied": {"height_A": 3.3, "neighbours_A": {"N": [2.04, 2.1, 2.12, 2.13, 2.15, 2.18]}, "next_atom_beyond_those_A": 2.89, "Voronoi_volume_A3": 9.5}, "nearest_atom_to_that_site_now_A": 1.68, "Si_to_that_A": 1.68, "over_the_lowest_form_eV": {"r²SCAN": 1.95}}], "main_hops": [{"hop": 1, "between_forms": ["C", "D"], "atoms_that_move_A": [["Si", 2.43]], "Si_at_the_top": {"height_A": 0.54, "neighbours_A": {"N": [1.64, 1.65]}, "next_atom_beyond_those_A": 2.28, "Voronoi_volume_A3": 11.8, "Bader_charge_e": 2.02, "moment_muB": -0.0}, "top_over_its_two_ends_eV": {"r²SCAN": [1.52, 1.3]}, "top_over_the_lowest_form_eV": {"r²SCAN": 2.28}}, {"hop": 2, "between_forms": ["one that isn't listed", "one that isn't listed"], "atoms_that_move_A": [["Ti", 2.93]], "Ti_at_the_top": {"height_A": 2.64, "neighbours_A": {"N": [1.88, 1.9, 1.98]}, "next_atom_beyond_those_A": 2.38, "Voronoi_volume_A3": 11.3, "Bader_charge_e": 1.87}, "top_over_the_lowest_form_eV": {"r²SCAN": 3.33}}, {"hop": 3, "between_forms": ["E", "F"], "atoms_that_move_A": [["Ti", 2.34]], "Ti_at_the_top": {"height_A": 0.84, "neighbours_A": {"N": [1.87, 2.03, 2.12]}, "next_atom_beyond_those_A": 2.4, "Voronoi_volume_A3": 11.6, "Bader_charge_e": 1.39}, "top_over_its_two_ends_eV": {"r²SCAN": [2.36, 1.44]}, "top_over_the_lowest_form_eV": {"r²SCAN": 3.39}}, {"hop": 4, "between_forms": ["E", "one that isn't listed"], "atoms_that_move_A": [["Ti", 2.23]], "Ti_at_the_top": {"height_A": 0.62, "neighbours_A": {"N": [1.93, 1.94, 2.1, 2.18, 2.37]}, "next_atom_beyond_those_A": 2.5, "Voronoi_volume_A3": 10.4, "Bader_charge_e": 1.75}, "top_over_the_lowest_form_eV": {"r²SCAN": 3.4}}], "lowest_route_along_[-111]": {"hops_in_a_repeat": 27, "repeat_A": {"[-111]": 2.44, "[1-45]": 4.57}, "highest_hop": 4, "migration_barrier_eV": {"r²SCAN": 3.4, "PBEsol": 3.66, "RPBE": 3.26}}, "lowest_route_along_[1-45]": {"hops_in_a_repeat": 27, "repeat_A": {"[-111]": 2.44, "[1-45]": 4.57}, "highest_hop": 4, "migration_barrier_eV": {"r²SCAN": 3.4, "PBEsol": 3.66, "RPBE": 3.26}}}], "result": {"in the perfect crystal": {"migration_barrier_eV": {"r²SCAN": 3.7, "PBEsol": 3.97, "RPBE": 3.32}}, "along [-111]": {"migration_barrier_eV": {"r²SCAN": 3.4, "PBEsol": 3.66, "RPBE": 3.26}}, "along [1-45]": {"migration_barrier_eV": {"r²SCAN": 3.4, "PBEsol": 3.66, "RPBE": 3.26}}, "segregation_energy_eV_negative_if_bound": {"r²SCAN": -1.74, "PBEsol": -1.53, "RPBE": -1.63}, "easiest_top_over_the_lowest_state_in_the_perfect_crystal_eV": {"r²SCAN": 1.65, "PBEsol": 2.13, "RPBE": 1.63}, "easiest_direction_less_the_perfect_crystal_eV": {"r²SCAN": -0.31, "PBEsol": -0.31, "RPBE": -0.05}, "agreement": "In r²SCAN and PBEsol the migration barrier is lower along the boundary. In RPBE the difference is within 0.05 eV of zero. They span 0.26 eV, or 84% of the largest.", "with_the_segregation_energy_counted": {"about": "That difference plus the segregation energy is the change in the activation energy of the flux that this defect carries, while it's dilute and in equilibrium with the perfect crystal. A strongly bound one soon fills its sites, and then gains less. Another defect may carry more.", "easiest_direction_less_the_perfect_crystal_eV": {"r²SCAN": -2.05, "PBEsol": -1.84, "RPBE": -1.68}, "agreement": "The methods agree on the sign. In r²SCAN, PBEsol and RPBE that flux has a lower activation energy along the boundary. They span 0.37 eV, or 18% of the largest."}, "log10_rates": {"about": "The common logarithm of (kT/h) exp(−E/kT), per second, with that migration barrier as E. The prefactor is assumed, and entropies and correlation are left out, so it may be off by a few powers of ten. It's for a defect that is already there.", "at_100_C": {"easiest direction": {"r²SCAN": -33.0, "PBEsol": -36.5, "RPBE": -31.1, "spread": 5.4}, "perfect crystal": {"r²SCAN": -37.1, "PBEsol": -40.7, "RPBE": -31.9, "spread": 8.8}}, "at_400_C": {"easiest direction": {"r²SCAN": -12.3, "PBEsol": -14.3, "RPBE": -11.3, "spread": 3.0}, "perfect crystal": {"r²SCAN": -14.6, "PBEsol": -16.6, "RPBE": -11.7, "spread": 4.9}}}}, "structures": {"of": "Si in place of Ti, with one Ti vacancy, at the boundary, relaxed in r²SCAN", "cell_A": [[9.7738, -4.5713, 0.0], [2.4435, 9.1426, 0.0], [0.0, 0.0, 25.7566]], "boundary_at_z_A": 12.88, "symbols": "N N N N N N N N N N N N N N N N N N Ti Ti Ti Ti Ti Ti Ti Ti Ti Ti Ti Ti Ti Ti Ti Ti Ti Ti N N N N N N N N N N N N N N N N N N N N N N N N N N N N N N N N N N N N N N N N N N N N N N N N N N N N N N N N N N N N N N N N N N N N N N N N N N N N N N N N N N N N N N N N N N N N N N N N N N N N N N N N N N N N N N N N N N Ti Ti Ti Ti Ti Ti Ti Ti Ti Ti Ti Ti Ti Ti Ti Ti Ti Ti Ti Ti Ti Ti Ti Ti Ti Ti Ti Ti Ti Ti Ti Ti Ti Ti Ti Ti Ti Ti Ti Ti Ti Ti Ti Ti Ti Ti Ti Ti Ti Ti Ti Ti Ti Ti Ti Ti Ti Ti Ti Ti Ti Ti Ti Ti Ti Ti Ti Ti Ti Ti Ti Ti Ti Ti Ti Ti Ti Ti Ti Ti Ti Ti Ti Ti Ti Ti Ti Ti Ti Ti Ti Ti Ti Ti Ti Ti Ti Ti Ti Ti Ti Ti Ti Ti Ti Ti Ti Ti Ti Ti Ti Ti Si", "lowest_form_A": [[-1.25, 2.78, 1.19], [3.69, 4.46, 1.52], [3.72, 4.38, 24.13], [-1.21, 2.72, 24.5], [-1.03, 5.62, 25.43], [1.4, 4.03, 25.71], [6.08, 2.78, 1.19], [11.02, 4.46, 1.52], [11.05, 4.38, 24.13], [6.12, 2.72, 24.5], [6.3, 5.62, 25.43], [8.72, 4.03, 25.71], [3.64, 7.35, 1.19], [8.58, 9.03, 1.52], [8.61, 8.95, 24.13], [3.68, 7.29, 24.5], [3.85, 10.19, 25.43], [6.28, 8.6, 25.71], [2.5, 2.85, 1.23], [0.11, 4.41, 1.47], [0.14, 4.35, 24.16], [2.49, 2.67, 24.47], [2.75, 5.68, 25.68], [2.63, 8.56, 25.68], [9.83, 2.85, 1.23], [7.44, 4.41, 1.47], [7.47, 4.35, 24.16], [9.82, 2.67, 24.47], [10.08, 5.68, 25.68], [9.96, 8.56, 25.68], [7.38, 7.42, 1.23], [5.0, 8.98, 1.47], [5.02, 8.92, 24.16], [7.38, 7.24, 24.47], [7.64, 10.25, 25.68], [7.51, 13.14, 25.68], [1.2, 6.07, 2.16], [1.18, 3.14, 2.72], [-1.24, 4.79, 3.27], [3.64, 6.41, 3.87], [3.63, 3.48, 4.42], [1.18, 5.12, 4.99], [1.18, 2.18, 5.56], [-1.26, 3.82, 6.12], [3.62, 5.45, 6.7], [1.19, 7.08, 7.24], [1.18, 4.15, 7.82], [1.19, 1.21, 8.35], [-1.26, 2.85, 8.96], [3.62, 4.47, 9.51], [1.14, 6.13, 10.13], [1.18, 3.18, 10.6], [-1.26, 4.79, 11.32], [3.65, 6.45, 11.67], [3.55, 3.52, 12.34], [1.06, 5.06, 12.81], [3.37, 5.9, 14.21], [-1.34, 4.6, 14.38], [1.42, 3.34, 14.89], [1.22, 5.97, 15.63], [3.76, 4.29, 16.3], [-1.2, 2.71, 16.72], [-1.18, 5.65, 17.26], [1.24, 4.02, 17.85], [1.24, 6.96, 18.41], [3.7, 5.33, 19.02], [-1.19, 3.7, 19.56], [1.25, 2.06, 20.1], [1.26, 5.01, 20.69], [1.25, 7.95, 21.25], [3.71, 6.31, 21.83], [-1.17, 4.69, 22.4], [1.26, 3.05, 22.93], [1.28, 5.99, 23.52], [8.52, 6.07, 2.16], [8.51, 3.14, 2.72], [6.09, 4.79, 3.26], [10.97, 6.41, 3.86], [10.95, 3.48, 4.43], [8.52, 5.12, 4.99], [8.51, 2.18, 5.56], [6.08, 3.82, 6.11], [10.96, 5.45, 6.7], [8.52, 7.08, 7.25], [8.52, 4.14, 7.84], [8.53, 1.21, 8.39], [6.09, 2.84, 8.94], [10.95, 4.47, 9.54], [8.52, 6.12, 10.06], [8.52, 3.16, 10.7], [6.04, 4.79, 11.25], [11.0, 6.46, 11.63], [10.87, 3.59, 12.51], [8.35, 5.11, 12.83], [11.02, 6.33, 14.07], [6.02, 4.66, 14.41], [8.55, 3.09, 15.05], [8.57, 5.96, 15.59], [11.0, 4.31, 16.1], [6.15, 2.7, 16.74], [6.13, 5.64, 17.32], [8.58, 4.02, 17.86], [8.59, 6.95, 18.43], [11.03, 5.32, 18.98], [6.16, 3.68, 19.6], [8.58, 2.06, 20.1], [8.6, 5.0, 20.7], [8.58, 7.95, 21.25], [11.04, 6.31, 21.82], [6.16, 4.69, 22.41], [8.6, 3.05, 22.93], [8.62, 5.99, 23.52], [6.08, 10.64, 2.16], [6.07, 7.72, 2.72], [3.65, 9.36, 3.26], [8.53, 10.98, 3.86], [8.51, 8.05, 4.43], [6.08, 9.69, 4.99], [6.07, 6.75, 5.56], [3.63, 8.39, 6.11], [8.52, 10.02, 6.7], [6.09, 11.65, 7.22], [6.07, 8.72, 7.82], [6.08, 5.78, 8.38], [3.61, 7.42, 8.95], [8.52, 9.05, 9.54], [6.09, 10.68, 10.02], [6.02, 7.77, 10.69], [3.61, 9.38, 11.21], [8.55, 11.03, 11.62], [8.38, 8.12, 12.53], [5.99, 9.78, 12.81], [8.58, 10.93, 14.07], [3.64, 9.19, 14.36], [6.11, 7.61, 15.05], [6.14, 10.57, 15.6], [8.56, 8.9, 16.13], [3.67, 7.29, 16.73], [3.69, 10.23, 17.28], [6.14, 8.59, 17.86], [6.15, 11.52, 18.44], [8.59, 9.89, 18.98], [3.7, 8.27, 19.57], [6.14, 6.64, 20.11], [6.15, 9.58, 20.69], [6.14, 12.51, 21.25], [8.6, 10.88, 21.83], [3.71, 9.26, 22.4], [6.15, 7.62, 22.93], [6.17, 10.56, 23.52], [-0.12, 1.53, 2.2], [2.42, 7.72, 2.75], [2.38, 4.83, 3.24], [-0.07, 6.42, 3.89], [-0.02, 3.5, 4.38], [-0.03, 0.53, 5.0], [2.42, 6.74, 5.57], [2.43, 3.81, 6.1], [-0.05, 5.44, 6.72], [-0.04, 2.52, 7.22], [2.39, 8.72, 7.82], [2.38, 5.8, 8.4], [2.43, 2.87, 8.88], [-0.05, 4.45, 9.61], [-0.02, 1.54, 10.04], [2.41, 7.72, 10.74], [2.34, 4.81, 11.21], [0.03, 6.52, 11.79], [-0.32, 3.53, 12.88], [-0.17, 0.61, 12.79], [2.54, 7.6, 15.09], [-0.04, 1.33, 15.64], [-0.03, 4.34, 16.12], [2.52, 2.76, 16.75], [2.49, 5.61, 17.36], [2.46, 8.58, 17.86], [0.02, 2.4, 18.41], [0.03, 5.34, 18.97], [2.48, 3.69, 19.59], [2.48, 6.64, 20.09], [0.04, 0.44, 20.69], [0.05, 3.36, 21.27], [0.02, 6.3, 21.78], [2.48, 4.73, 22.45], [2.48, 7.62, 22.91], [0.02, 1.45, 23.61], [7.22, 1.53, 2.2], [9.75, 7.72, 2.75], [9.71, 4.82, 3.25], [7.26, 6.41, 3.9], [7.31, 3.5, 4.38], [7.3, 0.53, 5.01], [9.76, 6.74, 5.57], [9.75, 3.81, 6.12], [7.28, 5.45, 6.71], [7.3, 2.52, 7.23], [9.72, 8.73, 7.84], [9.72, 5.8, 8.4], [9.77, 2.84, 8.95], [7.31, 4.42, 9.58], [7.34, 1.55, 10.08], [9.77, 7.71, 10.75], [9.64, 4.82, 11.28], [7.29, 6.46, 11.61], [6.96, 3.47, 12.82], [7.14, 0.56, 12.83], [7.21, 6.25, 14.13], [9.61, 4.64, 14.31], [9.86, 7.54, 15.07], [7.46, 1.44, 15.52], [7.34, 4.35, 16.16], [9.82, 2.72, 16.67], [9.8, 5.63, 17.25], [9.8, 8.6, 17.85], [7.36, 2.38, 18.42], [7.36, 5.32, 19.02], [9.82, 3.68, 19.58], [9.8, 6.63, 20.09], [7.38, 0.43, 20.69], [7.38, 3.37, 21.27], [7.35, 6.3, 21.79], [9.81, 4.73, 22.44], [9.82, 7.62, 22.91], [7.35, 1.45, 23.6], [4.77, 6.1, 2.2], [7.31, 12.29, 2.75], [7.27, 9.4, 3.24], [4.82, 10.99, 3.89], [4.86, 8.07, 4.38], [4.86, 5.1, 5.0], [7.31, 11.31, 5.57], [7.32, 8.38, 6.12], [4.84, 10.02, 6.69], [4.85, 7.09, 7.21], [7.28, 13.31, 7.82], [7.3, 10.36, 8.38], [7.29, 7.42, 8.95], [4.84, 9.02, 9.54], [4.84, 6.1, 10.04], [7.33, 12.28, 10.7], [7.25, 9.42, 11.26], [4.88, 11.1, 11.55], [4.77, 8.2, 12.38], [4.62, 5.12, 12.81], [4.8, 10.84, 14.1], [7.21, 9.31, 14.36], [7.46, 12.15, 15.15], [4.82, 5.92, 15.63], [4.93, 8.88, 16.1], [7.36, 7.27, 16.77], [7.35, 10.18, 17.26], [7.38, 13.18, 17.94], [4.92, 6.97, 18.42], [4.89, 9.9, 18.97], [7.38, 8.28, 19.58], [7.38, 11.19, 20.1], [4.91, 5.01, 20.7], [4.95, 7.94, 21.28], [4.9, 10.87, 21.78], [7.37, 9.3, 22.44], [7.37, 12.19, 22.92], [4.91, 6.02, 23.61], [1.87, 5.01, 14.31]], "top_of_the_easiest_route_A": [[-1.25, 2.78, 1.19], [3.69, 4.46, 1.52], [3.72, 4.38, 24.13], [-1.21, 2.72, 24.5], [-1.03, 5.62, 25.43], [1.4, 4.03, 25.71], [6.08, 2.78, 1.19], [11.02, 4.46, 1.52], [11.05, 4.38, 24.13], [6.12, 2.72, 24.5], [6.3, 5.62, 25.43], [8.72, 4.03, 25.71], [3.64, 7.35, 1.19], [8.58, 9.03, 1.52], [8.61, 8.95, 24.13], [3.68, 7.29, 24.5], [3.85, 10.19, 25.43], [6.28, 8.6, 25.71], [2.5, 2.85, 1.23], [0.11, 4.41, 1.47], [0.14, 4.35, 24.16], [2.49, 2.67, 24.47], [2.75, 5.68, 25.68], [2.63, 8.56, 25.68], [9.83, 2.85, 1.23], [7.44, 4.41, 1.47], [7.47, 4.35, 24.16], [9.82, 2.67, 24.47], [10.08, 5.68, 25.68], [9.96, 8.56, 25.68], [7.38, 7.42, 1.23], [5.0, 8.98, 1.47], [5.02, 8.92, 24.16], [7.38, 7.24, 24.47], [7.64, 10.25, 25.68], [7.51, 13.14, 25.68], [1.21, 6.07, 2.16], [1.2, 3.14, 2.73], [-1.22, 4.78, 3.27], [3.66, 6.4, 3.86], [3.66, 3.47, 4.41], [1.22, 5.1, 4.99], [1.22, 2.17, 5.57], [-1.21, 3.8, 6.12], [3.68, 5.42, 6.69], [1.24, 7.04, 7.28], [1.27, 4.11, 7.78], [1.25, 1.19, 8.37], [-1.25, 2.76, 8.91], [3.73, 4.44, 9.49], [1.33, 6.05, 10.28], [1.15, 3.19, 10.62], [-1.27, 4.66, 11.29], [4.02, 6.69, 11.61], [3.42, 3.71, 12.87], [0.82, 4.9, 12.79], [3.56, 6.28, 13.97], [-1.33, 4.69, 14.42], [1.11, 3.05, 15.05], [1.14, 6.0, 15.55], [3.63, 4.36, 16.16], [-1.28, 2.74, 16.75], [-1.25, 5.68, 17.29], [1.18, 4.04, 17.85], [1.2, 6.98, 18.43], [3.64, 5.35, 18.98], [-1.23, 3.72, 19.57], [1.22, 2.08, 20.12], [1.23, 5.02, 20.69], [1.23, 7.96, 21.25], [3.69, 6.32, 21.82], [-1.2, 4.7, 22.4], [1.25, 3.06, 22.93], [1.27, 5.99, 23.51], [8.54, 6.07, 2.15], [8.53, 3.13, 2.72], [6.11, 4.79, 3.26], [11.0, 6.4, 3.86], [10.98, 3.46, 4.43], [8.56, 5.1, 4.99], [8.55, 2.15, 5.58], [6.12, 3.8, 6.09], [11.01, 5.41, 6.69], [8.58, 7.05, 7.23], [8.56, 4.08, 7.81], [8.55, 1.21, 8.37], [6.14, 2.8, 8.95], [10.99, 4.4, 9.55], [8.6, 6.05, 10.06], [8.55, 3.14, 10.62], [6.13, 4.77, 11.21], [11.01, 6.39, 11.63], [10.89, 3.45, 13.15], [8.4, 5.1, 12.83], [10.94, 6.31, 14.1], [6.09, 4.71, 14.44], [8.51, 3.07, 14.99], [8.51, 6.0, 15.63], [10.96, 4.35, 16.15], [6.08, 2.75, 16.73], [6.08, 5.68, 17.28], [8.53, 4.04, 17.85], [8.53, 6.98, 18.43], [10.98, 5.34, 18.98], [6.1, 3.72, 19.56], [8.54, 2.08, 20.11], [8.56, 5.02, 20.69], [8.55, 7.96, 21.25], [11.02, 6.32, 21.82], [6.14, 4.7, 22.4], [8.58, 3.06, 22.93], [8.6, 5.99, 23.51], [6.1, 10.64, 2.15], [6.08, 7.71, 2.72], [3.66, 9.35, 3.27], [8.56, 10.97, 3.86], [8.54, 8.04, 4.43], [6.1, 9.68, 4.99], [6.1, 6.74, 5.56], [3.67, 8.37, 6.11], [8.57, 9.99, 6.7], [6.13, 11.63, 7.24], [6.14, 8.7, 7.81], [6.15, 5.75, 8.34], [3.69, 7.4, 8.92], [8.59, 9.01, 9.54], [6.13, 10.7, 10.09], [6.2, 7.75, 10.59], [3.66, 9.39, 11.25], [8.61, 11.0, 11.61], [8.34, 8.06, 13.1], [5.96, 9.76, 12.84], [8.53, 10.94, 14.06], [3.61, 9.27, 14.41], [6.03, 7.68, 15.01], [6.08, 10.59, 15.63], [8.5, 8.95, 16.15], [3.61, 7.31, 16.71], [3.64, 10.24, 17.32], [6.08, 8.62, 17.86], [6.09, 11.55, 18.44], [8.54, 9.92, 18.98], [3.66, 8.29, 19.57], [6.1, 6.66, 20.11], [6.12, 9.59, 20.69], [6.11, 12.53, 21.25], [8.58, 10.9, 21.82], [3.69, 9.27, 22.41], [6.14, 7.63, 22.93], [6.16, 10.56, 23.51], [-0.1, 1.53, 2.19], [2.42, 7.71, 2.75], [2.4, 4.82, 3.24], [-0.04, 6.39, 3.89], [0.01, 3.48, 4.39], [0.0, 0.52, 5.01], [2.45, 6.72, 5.58], [2.48, 3.79, 6.08], [0.02, 5.4, 6.78], [0.0, 2.54, 7.29], [2.44, 8.68, 7.82], [2.46, 5.67, 8.39], [2.46, 2.9, 8.92], [-0.02, 1.52, 10.02], [2.6, 7.78, 10.53], [2.55, 5.61, 12.26], [-0.43, 3.29, 13.05], [-0.18, 0.54, 12.84], [-0.01, 6.43, 13.91], [2.33, 4.61, 14.56], [2.4, 7.65, 14.94], [-0.04, 1.45, 15.66], [-0.09, 4.34, 16.09], [2.42, 2.75, 16.78], [2.39, 5.69, 17.27], [2.42, 8.6, 17.86], [-0.02, 2.41, 18.47], [-0.03, 5.35, 18.97], [2.46, 3.72, 19.58], [2.44, 6.65, 20.08], [0.0, 0.45, 20.69], [0.02, 3.38, 21.28], [-0.02, 6.31, 21.78], [2.47, 4.74, 22.45], [2.47, 7.63, 22.92], [0.02, 1.45, 23.61], [7.22, 1.53, 2.19], [9.77, 7.72, 2.76], [9.72, 4.82, 3.26], [7.3, 6.4, 3.88], [7.33, 3.49, 4.38], [7.35, 0.51, 5.01], [9.79, 6.72, 5.57], [9.79, 3.77, 6.12], [7.33, 5.43, 6.66], [7.33, 2.51, 7.22], [9.84, 8.71, 7.85], [9.78, 5.66, 8.39], [9.81, 2.74, 9.02], [7.36, 4.42, 9.52], [7.45, 1.52, 10.09], [9.91, 7.62, 10.52], [9.63, 4.7, 11.3], [7.33, 6.39, 11.58], [7.04, 3.42, 12.85], [7.12, 0.53, 12.87], [7.3, 6.43, 14.08], [9.64, 4.72, 14.37], [9.7, 7.62, 15.0], [7.31, 1.44, 15.61], [7.3, 4.34, 16.08], [9.76, 2.73, 16.75], [9.74, 5.67, 17.28], [9.75, 8.63, 17.87], [7.31, 2.42, 18.45], [7.31, 5.34, 18.98], [9.78, 3.72, 19.57], [9.76, 6.65, 20.09], [7.33, 0.45, 20.69], [7.36, 3.38, 21.28], [7.31, 6.31, 21.77], [9.8, 4.74, 22.45], [9.8, 7.63, 22.91], [7.34, 1.45, 23.6], [4.78, 6.1, 2.19], [7.31, 12.28, 2.74], [7.28, 9.39, 3.25], [4.86, 10.96, 3.88], [4.89, 8.05, 4.38], [4.89, 5.09, 5.0], [7.35, 11.29, 5.56], [7.35, 8.37, 6.1], [4.88, 10.01, 6.7], [4.89, 7.08, 7.24], [7.34, 13.27, 7.78], [7.35, 10.31, 8.42], [7.4, 7.4, 8.91], [4.97, 9.04, 9.55], [4.91, 6.06, 9.99], [7.43, 12.27, 10.61], [7.22, 9.41, 11.3], [4.82, 11.07, 11.59], [4.69, 8.09, 12.9], [4.94, 5.17, 12.85], [4.78, 10.91, 14.11], [7.2, 9.33, 14.39], [7.36, 12.2, 15.01], [4.81, 6.02, 15.59], [4.85, 8.9, 16.11], [7.32, 7.32, 16.77], [7.29, 10.26, 17.27], [7.28, 13.21, 17.84], [4.87, 6.98, 18.45], [4.85, 9.92, 18.98], [7.34, 8.29, 19.58], [7.33, 11.22, 20.1], [4.89, 5.02, 20.68], [4.91, 7.95, 21.28], [4.87, 10.89, 21.78], [7.36, 9.31, 22.45], [7.36, 12.2, 22.91], [4.9, 6.02, 23.6], [0.45, 4.75, 11.02]]}, "run_times": ["search for forms and paths on the learned potential PET-MAD (263 atoms): 14,361 s on 16 vCPUs (AMD EPYC).", "r²SCAN relaxations of forms, paths and saddles in the DFT code, 25 runs (263 atoms): 14 to 326 s each on one H100.", "force constants on the learned potential PET-MAD, from which DFT's optimiser starts, 19 runs (263 atoms): 102 to 664 s each on 8 vCPUs (AMD EPYC, Intel Xeon).", "search for forms and paths on the learned potential PET-MAD, 20 runs (127 to 263 atoms): 2 to 2,173 s each on 8 vCPUs (AMD EPYC, Intel Xeon).", "r²SCAN single point, with a search for lower electronic states, in the DFT code, 11 runs (263 to 264 atoms): 83 to 150 s each on one H100.", "PBEsol stresses of the perfect crystal, for its lattice, in the DFT code (2 atoms): 5 s on 16 vCPUs (AMD EPYC).", "PBEsol single point, with a search for lower electronic states, in the DFT code, 4 runs (263 to 264 atoms): 37 to 38 s each on one H100.", "RPBE stresses of the perfect crystal, for its lattice, in the DFT code (2 atoms): 5 s on 16 vCPUs (AMD EPYC).", "RPBE single point, with a search for lower electronic states, in the DFT code, 4 runs (263 to 264 atoms): 36 to 38 s each on one H100.", "r²SCAN relaxations of forms, paths and saddles in the DFT code, 6 runs (127 atoms): 320 to 1,824 s each on 8 vCPUs (AMD EPYC).", "r²SCAN single point, with a search for lower electronic states, in the DFT code, 4 runs (127 to 128 atoms): 266 to 416 s each on 16 vCPUs (AMD EPYC).", "PBEsol single point, with a search for lower electronic states, in the DFT code, 2 runs (127 atoms): 20 to 23 s each on one H200.", "RPBE single point, with a search for lower electronic states, in the DFT code, 2 runs (127 atoms): 18 to 23 s each on one H200.", "PBEsol single point, with a search for lower electronic states, in the DFT code (128 atoms): 151 s on 16 vCPUs (AMD EPYC).", "RPBE single point, with a search for lower electronic states, in the DFT code (128 atoms): 141 s on 16 vCPUs (AMD EPYC)."]}